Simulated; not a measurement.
{"formula": "Sr2Ca3Bi4", "space_group": "P2_1/c", "property": "Bader charges", "method": {"name": "r²SCAN+rVV10, with Bader's analysis of the density", "program": "our DFT code", "known_error": "In our tests on over 100 crystals, our DFT code's and VASP's mean charges of an element differed by 0.01 e in the median, and by about 0.3 e at most, in perchlorates, where our DFT code's match a calculation with all the electrons."}, "notes": ["Sites are numbered by element in the order of the structure's list, and are given only where an element's atoms differ by 0.05 e or more.", "A Bader charge is not an oxidation state: in a salt it's usually smaller, and in an alloy it also counts how the atoms share the space.", "Our own script averages the atoms' charges, and gives any maximum of the density on a bond between two like atoms of a non-metal or metalloid to those atoms.", "The values leave out spin–orbit coupling.", "The remaining notes are on the crystal's structure and ground state.", "Without spin–orbit coupling, the gap in r²SCAN+rVV10 of a compound of Pb, Bi or Po can be far wider than the real one, as it is in PbTe and Bi₂Te₃."], "values": {"mean_charges_e": {"Sr": 1.37, "Ca": 1.37, "Bi": -1.71}, "charges_of_unlike_sites_e": {"Bi1": -1.44, "Bi2": -1.98}, "mean_basin_volumes_Å3": {"Sr": 22.0, "Ca": 15.9, "Bi": 52.6}}, "structure": {"cell": {"a": 9.059, "b": 8.549, "c": 8.477, "beta": 113.03}, "sites": [["Sr", "4e", 0.3182, 0.1848, 0.4528], ["Ca", "2a", 0, 0, 0], ["Ca", "4e", 0.2765, 0.6497, 0.2803], ["Bi", "4e", 0.0033, 0.1284, 0.6275], ["Bi", "4e", 0.4015, 0.5413, 0.676]], "relaxed_in": "r²SCAN+rVV10", "starting_structure": "a calculated one from the Alexandria database"}, "ground_state": {"method": "r²SCAN+rVV10", "program": "our DFT code", "energy_above_hull_meV_per_atom": 0, "magnetic_order": "none"}, "notes_on_the_results": {"notes": ["The remaining notes are on the crystal's structure and ground state.", "Spin–orbit coupling takes the ground state's density of states at the Fermi level from 0.00 to 0.17 per eV per atom."]}, "run_times": {"this_property": ["Our DFT code, r²SCAN+rVV10 single point with Bader charges (18 atoms, 72 k-points): 21 s on 16 vCPUs (AMD EPYC)."]}}